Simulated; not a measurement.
{"fragment": "MoOCl4", "formula": "MoOCl4", "covered_by": "CO*, 12 in the cell, or 10.7 a nm²", "face": "Mo(110)", "about": "Part of a network of reactions for the thermal atomic layer deposition of Mo on itself. The slab was cut from the crystal at rev-vdW-DF2's lattice (a = 3.149 Å), and is 6.7 Å thick, with its lowest 50% of atoms held. In rev-vdW-DF2's tests of this slab with Cl, CO and an adatom, a finer k-mesh than the energies' moved an energy of adsorption by up to 0.03 eV (1.5%), a wider cell (where the site was the same) by 0.02 eV (0.8%), and more held layers by 0.02 eV (0.9%), where the percentages are of those energies' mean size. ", "method": "Plane-wave PAW DFT in our DFT code. rev-vdW-DF2 made the structures and vibrations, from starts that learned potentials proposed, and r²SCAN+rVV10, optB88-vdW and RPBE are single points on those structures. optB88-vdW is close kin to rev-vdW-DF2, so their agreement shows little. RPBE has no dispersion, so it binds large fragments too weakly, to the slab and to each other. A star marks what is adsorbed. Energies are electronic, with no zero-point energy unless they say so. PET-MAD ran with D3 dispersion. The slab is Mo64, with its lowest 32 atoms held, in a cell of 1.12 nm² by 27.5 Å, with a dipole correction. Its k-mesh is 2×2 shifted for structures and 3×3 for energies, which are extrapolated from a Gaussian smearing of 0.2 eV. Each energy had a search for lower electronic states. rev-vdW-DF2's also tested for a magnet, and the other methods have spin only where it found one. In a bond or a structure the slab's atoms are marked (s) and the layer's (l), and z is from the slab's highest atom under the layer alone. Atoms count as bonded within 1.22 times the sum of their covalent radii plus 0.1 Å, and hollows of different stacking aren't told apart. Wavenumbers are with the slab held still, so by the reduced mass the stretch of a bond to one of its atoms is too low, by up to about half where that atom is much the lighter. The layer is held still too, so the stretch of a heavy atom's bond to one of its light atoms can be several times too low. The layer's copies are spectators, and whatever the equation names is added to them. Every structure has that same count, which stay whole on the slab but are arranged anew, and its energy is taken against the layer alone, as its own search arranged it, which needn't be the lowest way. What is added can squeeze the spectators into the rest of a small cell, which can cost more than on a wide face at this coverage. Only a metal atom that is added, bare or in a complex, may bond to spectators, and not if one of its ligands is their like. Any other bond to one counts as another species, and so as another step. Whether such a layer would form, or last at a process's temperature, isn't tested here.", "the_layer_alone_in_rev-vdW-DF2": {"copies_by_their_bonds": {"C to 1 Mo": 8, "C to 3 Mo": 4}}, "known_errors": ["Against 9 binding energies of H, O and small molecules on Ru, Rh and Ir, derived from measurements, the mean absolute error was 0.33 eV (29% of the mean size) in rev-vdW-DF2, 0.49 (43%) in r²SCAN+rVV10, 0.33 (29%) in optB88-vdW and 0.29 (25%) in RPBE. In rev-vdW-DF2, all of them were too strong. RPBE's error is mostly that of NH₃ and two alkanes, which it binds too weakly or not at all. In rev-vdW-DF2, 7 differences between them of over 0.2 eV (0.61 on average) were 25% off, and 100% had the right sign. So rev-vdW-DF2 missed our pass mark (0.2 eV and 25%, with differences under 50% off and 85% right in sign). Trends between faces are barely tested. No measured case had a halogen, a precursor or a large ligand, or was on Mo or a compound.", "In all 26 whole reactions that were checked against tabulated enthalpies (of metal halides, carbonyls and RuO₄), all four methods put the way from the gaseous precursor to the film too far uphill, by a mean 1.6 to 1.9 eV a molecule (47% to 57% of the mean size). Their spread doesn't show this error, and how it's shared among the steps is unknown.", "That check is of clean faces. Among spectators only two values were checked, water's binding among O on Ru and CO's barrier to burning among O on Rh (with 0.44 of a layer, against the measured 0.5), and the mean absolute error was 0.18 eV (20% of the mean size) in rev-vdW-DF2, 0.33 (37%) in r²SCAN+rVV10, 0.18 (21%) in optB88-vdW and 0.27 (30%) in RPBE. These are too few for a pass.", "A lower arrangement may exist. A fragment that is no step's reactant has seldom had such a start.", "Of 161 random states and tops on covered faces, a search twice as long from another seed found one lower by over 0.1 eV for 29 (18%), by 1.12 eV at most, and only a higher one for 25. It found one for 1 of the 2 that had none.", "In 14 random cases with no spin in the narrower cells, VASP's r²SCAN+rVV10 gave the saddles' heights over their two ends within 0.008 eV of this program's on average (1.0% of their mean size), and 0.04 eV at worst."], "search": "The learned potential PET-MAD relaxed 56 starts, and then 48 changes to the lowest. The starts brought the free molecule down onto the layer or into a hole in it, or took its poses from the clean face, so a lower form may lie behind a barrier. One more had DFT's state on the clean face, held while the spectators settled. Some were set aside, as it broke up (15 starts). Another learned potential relaxed the lowest again. DFT relaxed 7 of the proposed structures.", "reaction": "MoOCl4(g) → MoOCl4*", "its_energy_eV": {"covered": {"rev-vdW-DF2": -0.34, "r²SCAN+rVV10": -0.39, "optB88-vdW": -0.52, "RPBE": 0.15, "range": "0.67 eV, 191% of their mean size (0.18 eV without RPBE)", "signs": "differ, but only by RPBE's"}, "clean": {"rev-vdW-DF2": -6.07, "r²SCAN+rVV10": -6.79, "optB88-vdW": -5.98, "RPBE": -3.88}}, "rise_from_the_clean_face_eV": {"rev-vdW-DF2": 5.73, "r²SCAN+rVV10": 6.4, "optB88-vdW": 5.46, "RPBE": 4.04, "range": "2.36 eV, 44% of their mean size (0.94 eV without RPBE)", "signs": "agree"}, "entrance": {"about": "A rough estimate of what it costs to get through the layer. PET-MAD pressed the molecule through the layer onto the slab and lifted it off in several ways, and DFT relaxed only the highest point of the lowest one or two, with the height of its centre held and springs that keep its bonds from stretching far, which can raise it. A point whose layer then moved by over 0.8 Å is passed over, so the easiest way in may be lower. It lay 4.1 Å from the slab. That is no saddle, it includes any rearranging of the layer, and the factor has no entropy. In rev-vdW-DF2 it takes 1.4 eV/Å to hold it there, so it's on a steep slope, and the top lies elsewhere. The layer moved by up to 0.3 Å in that relaxation, so a point further in may lie higher.", "above_the_free_molecule_eV": {"r²SCAN+rVV10": 0.32, "optB88-vdW": 0.5, "RPBE": 2.53, "signs": "agree"}, "°C": [200, 300, 400], "log10_Boltzmann_factor": {"rev-vdW-DF2": [-6.3, -5.2, -4.4], "r²SCAN+rVV10": [-3.4, -2.8, -2.4], "optB88-vdW": [-5.3, -4.4, -3.7], "RPBE": [-26.9, -22.2, -18.9], "range": [23.5, 19.4, 16.5], "range_without_RPBE": [2.9, 2.4, 2.0]}}, "in_rev-vdW-DF2": {"bonded": "it lies clear of the slab", "bonded_on_the_clean_face": "Mo to 4 Mo; Cl to 3 Mo (×2); Cl to 2 Mo; O to 3 Mo", "bonds_to_the_slab_Å": "none, and the nearest contact is 5.89 Å", "own_bonds_Å": {"Mo1–Cl2": 2.3, "Mo1–Cl3": 2.3, "Mo1–Cl4": 2.3, "Mo1–Cl5": 2.3, "Mo1–O6": 1.66}, "bader_charge_e": 0.03, "bader_charges_e": {"Mo1": 2.25, "Cl2": -0.4, "Cl3": -0.4, "Cl4": -0.4, "Cl5": -0.4, "O6": -0.62}, "work_function_eV": {"the_layer_alone": 6.63, "with_it": 6.76}, "wavenumbers_cm-1": "6 13 16 32 39 40 57 149 151 168 216 251 252 299 377 389 390 1017", "to_the_nearest_spectators_Å": ["Cl5–O(l) 3.28", "Cl2–O(l) 3.28", "Cl3–O(l) 3.36"], "structure_Å": "Mo1 0.00 0.00 6.47; Cl2 -2.17 -0.40 5.83; Cl3 2.22 0.36 6.00; Cl4 0.40 -2.21 6.00; Cl5 -0.35 2.18 5.83; O6 -0.08 0.05 8.13; O(l) -1.12 2.73 2.69; O(l) -2.93 0.17 2.69; O(l) 3.69 -0.58 3.13"}, "notes": ["MoOCl4* is bound differently on the clean face (Mo to 4 Mo; Cl to 3 Mo (×2); Cl to 2 Mo; O to 3 Mo), so the two faces' values are of unlike states."], "doubts": ["Some of these results are doubtful; see the notes after them."], "notes_on_the_results": {"doubts": ["MoOCl4* has a pose 1.51 eV lower in rev-vdW-DF2 that counts as broken, though its Mo–Cl distance is only 3.09 Å, so its energy depends on where a bond is taken to end.", "In rev-vdW-DF2 4 of 7 starts of MoOCl4* didn't stay as they were. The lowest of those became MoOCl3* + Cl*, 1.51 eV below the given state, which may be short-lived.", "On PET-MAD 15 of 56 starts of MoOCl4* broke up, so it may split where it reaches the slab, as most of those starts put it in a ready hole in the layer. Its state is only the lowest that stayed whole.", "In rev-vdW-DF2 2 of 4 starts of MoOCl4* on the clean face didn't stay as they were. The lowest of those became MoOCl2* + 2 Cl*, 1.17 eV below the given state, which may be short-lived.", "On PET-MAD 63 of 64 starts of MoOCl4* on the clean face broke up, so it may split as it lands. Its state is only the lowest that stayed whole."]}, "run_times": ["a search for a fragment's layers with the learned potential PET-MAD (104 atoms): 2,762 s on 16 vCPUs (AMD EPYC).", "anneals by molecular dynamics, and relaxations with a learned potential, and not DFT (88 atoms): 91 s on one shared H100.", "relaxations with a learned potential, and not DFT, 2 runs (88 to 94 atoms): 1 to 2 s each on one shared H100.", "rev-vdW-DF2 relaxation of a slab in our DFT code, 11 runs (88 to 94 atoms): 81 to 569 s each on 16 vCPUs (AMD EPYC, Intel Xeon).", "rev-vdW-DF2 single point on a slab in our DFT code, with a search for lower electronic states, 6 runs (88 to 94 atoms): 29 to 776 s each on 16 vCPUs (AMD EPYC, Intel Xeon).", "a search for a fragment's poses with the learned potential PET-MAD (70 atoms): 375 s on 16 vCPUs (AMD EPYC).", "a search for a fragment's poses among spectators with the learned potential PET-MAD (94 atoms): 986 s on 16 vCPUs (AMD EPYC).", "a search for spectators' places around a held fragment with the learned potential PET-MAD (94 atoms): 228 s on 16 vCPUs (AMD EPYC).", "r²SCAN+rVV10 single point on a slab in our DFT code, with a search for lower electronic states, 3 runs (88 to 94 atoms): 172 to 566 s each on 16 vCPUs (AMD EPYC, Intel Xeon).", "optB88-vdW single point on a slab in our DFT code, with a search for lower electronic states, 3 runs (88 to 94 atoms): 76 to 154 s each on 16 vCPUs (AMD EPYC, Intel Xeon).", "RPBE single point on a slab in our DFT code, with a search for lower electronic states, 3 runs (88 to 94 atoms): 43 to 87 s each on 16 vCPUs (AMD EPYC, Intel Xeon).", "rev-vdW-DF2 force constants of an adsorbate by finite differences in our DFT code (94 atoms): 788 s on 16 vCPUs (Intel Xeon).", "rev-vdW-DF2 relaxation with a molecule's height held in our DFT code, with the learned potential PET-MAD choosing the steps, 2 runs (94 atoms): 339 to 986 s each on 16 vCPUs (AMD EPYC, Intel Xeon)."]}